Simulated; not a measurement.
{"formula": "FePa2S6", "space_group": "P2_1/c", "property": "altermagnetism and spin splitting", "method": {"name": "r²SCAN", "program": "dft", "known_error": "Its classing of a given order agreed with a second analysis for all 137 antiferromagnets in our tests, and r²SCAN overstated the largest splitting by 40% in the one metal that we set against photoemission (Yang et al., arXiv:2405.12575)."}, "notes": ["The remaining notes are on the crystal's structure and ground state.", "Few compounds of Pa have been made, so a missing competing phase is likelier than usual.", "r²SCAN can choose the wrong magnetic order, or give one to a crystal that really has none."], "caution": "The crystal's structure or ground state is in some doubt; see the notes after the results.", "values": {"is_altermagnet": true, "largest_spin_moment_within_a_sphere_μB": 3.32, "wave_type": "d", "mean_splitting_in_the_top_1_eV_of_filled_states_eV": 0.042, "mean_splitting_in_the_bottom_1_eV_of_empty_states_eV": 0.014, "largest_splitting_in_those_filled_states_eV": 0.195, "is_clearly_below_other_sorts_of_order": true, "best_other_order_less_best_altermagnet_meV_per_magnetic_atom": 1.9}, "structure": {"cell": {"a": 6.149, "b": 6.929, "c": 10.55, "beta": 125.49}, "sites": [["Fe", "2a", 0, 0, 0], ["Pa", "4e", 0.1964, 0.1318, 0.7425], ["S", "4e", 0.0976, 0.1801, 0.4391], ["S", "4e", 0.273, 0.6672, 0.4361], ["S", "4e", 0.4023, 0.0359, 0.2559]], "relaxed_in": "r²SCAN", "starting_structure": "a guess, made by putting other elements into another crystal's structure, and relaxing or resizing it with learned potentials"}, "ground_state": {"method": "r²SCAN", "program": "dft", "energy_above_hull_meV_per_atom": 0, "magnetic_order": "antiferromagnetic"}, "notes_on_the_results": {"notes": ["In the calculated order, spins are parallel out to 6.15 Å, and opposed in all of the Fe–Fe pairs at 6.32 Å and in none at 6.93 Å. The real crystal's pattern can be another.", "It is an altermagnet, of d-wave type. No translation or inversion takes one spin's atoms to the other's, but a twofold screw rotation does. So the two spins' bands are split, with a sign that changes across two surfaces through Γ. Of the orders that were searched, the best that isn't an altermagnet lies 1.9 meV per Fe higher. That compares the best order of each sort on the structure and k-points of the search's rougher runs, and so leaves out what each gains by relaxing. An order that alternates from cell to cell is no altermagnet. For each of the 7 distinct ways to double the cell, the one that is most like this order was also run, with no atom moved from this order's own relaxed structure. The lowest of those, which alternates across the (1 1 −1) planes, lies 2 meV per Fe higher. The energy that is given for the best other order counts the lowest of the doubled cells too.", "The splittings leave out spin–orbit coupling, and are between each band and the same band of the other spin at its k-point. A mean splitting is over a mesh of 251 k-points that is skewed to keep off the planes where symmetry allows no splitting. The largest splitting found in the top 1 eV of the filled states is 0.20 eV, between −0.34 and −0.14 eV from the valence top, at a point near k = (0, 0.25, 0.17). Bands are paired in order of energy, which understates a splitting where they cross. Here k is in the reciprocal axes of the conventional cell.", "The remaining notes are on the crystal's structure and ground state.", "Without a U, the gap in r²SCAN of a compound with moments on an open d shell can be several times too narrow."]}, "run_times": {"this_property": ["r²SCAN single point with band energies (18 atoms, 120 k-points, bands at 125 k-points, spin-polarised): 57 s on 16 vCPUs (Intel Xeon).", "r²SCAN single point, 8 runs (spin-polarised): from 13 s to 47 s (both of those: 36 atoms, 32 k-points) on 16 vCPUs, summing to 3.8 min.", "Together these used 77 vCPU-minutes."]}}